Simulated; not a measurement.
{"formula": "Ba8AgGe2", "space_group": "C2/m", "property": "orbital make-up of the electronic states", "method": {"name": "r²SCAN, with Löwdin's projections of the states", "program": "our DFT code", "known_error": "In our tests on 61 crystals, our DFT code and VASP agreed within 0.05 eV on a centre and 1 point on a share nine times in ten, but another choice of orbitals often changes a share by 10 to 60% of itself, and typically moves a centre by 0.1 eV, or by 0.3 for an early metal's d and 0.7 for a metal's p."}, "notes": ["Our DFT code projects the states on free atoms' orbitals, made orthogonal by Löwdin's method, and our own script averages over energy, so counts and shares are approximate.", "The remaining notes are on the crystal's structure and ground state.", "r²SCAN can give a metal moments that are too large, or that the real one lacks, and can choose the wrong order."], "caution": "Some of these results are doubtful; see the notes after them.", "values": {"filled_shells": null, "shares_at_the_fermi_level_percent": null}, "structure": {"cell": {"a": 23.054, "b": 5.445, "c": 7.95, "beta": 103.91}, "sites": [["Ba", "4i", 0.0926, 0, 0.4483], ["Ba", "4i", 0.1748, 0, 0.9797], ["Ba", "4i", 0.2858, 0, 0.6577], ["Ba", "4i", 0.4521, 0, 0.1873], ["Ag", "2a", 0, 0, 0], ["Ge", "4i", 0.3135, 0, 0.2695]], "relaxed_in": "r²SCAN", "starting_structure": "a calculated one from the Alexandria database"}, "ground_state": {"method": "r²SCAN", "program": "our DFT code", "energy_above_hull_meV_per_atom": 51, "magnetic_order": "ferromagnetic", "kind_of_order_is_decided_in_this_method": false}, "notes_on_the_results": {"notes": ["A run for this analysis departs from the ground state's: a moment differs by 0.28 μB. So one of the two isn't converged, or they are in different states. For that reason its figures, which follow, don't count as the crystal's values. Filled states per atom, of the shells that this analysis covers, with their centre, and in brackets their mean energies around the 10% and the 90% mark: Ba 5p, 6.0 electrons at −14.50 eV (−14.84 to −14.16); Ag 4d, 9.9 electrons at −4.77 eV (−4.88 to −4.67); Ge 4s, 1.8 electrons at −7.45 eV (−7.57 to −6.97); Ge 4p, 4.3 electrons at −1.30 eV (−2.16 to −0.64). Energies are from the Fermi level, and states are counted down to −12 eV, or −17 for Ba 5p, Ge 4s and Ge 4p. A shell may have gaps between its marks, and a little weight in a distant band can pull either one far out.", "A run for this analysis departs from the ground state's: a moment differs by 0.28 μB. So one of the two isn't converged, or they are in different states. For that reason its figures, which follow, don't count as the crystal's values. States at the Fermi level, per eV and per atom of each element: Ba 5d 0.495, Ag 4d 0.028, Ge 4s 0.010 and Ge 4p 0.198. So the states there are 74% Ba 5d, 1% Ag 4d, 7% Ge 4p and 18% in other orbitals. The d shell of Ba is wide enough to take in part of its neighbours' states, so its share can be too high. All the states, of both spins, per eV and atom: 0.488 at the Fermi level. Below it they average 0.725 over 0.3 eV and 0.846 over 1.5 eV, and above it 0.624 and 1.176. Within 1.5 eV of the Fermi level, and averaged over about 0.1 eV, that density is highest (1.59) at +1.10 eV. It is lowest (0.49) at the Fermi level.", "The remaining notes are on the crystal's structure and ground state.", "The magnetic order is undecided, since a rougher run with opposed spins, which are slight within the atomic spheres, ended near or below parallel spins and wasn't followed up."]}, "run_times": {"this_property": ["Our DFT code, r²SCAN single point with density of states, 8 runs (11 atoms, 1,521-point k-mesh for the density of states, spin-polarised): from 16 min to 44 min (both of those: 245 k-points) on 16 vCPUs (AMD EPYC), summing to 3.5 h.", "Of these, the runs added for the analysis of the shells (methods run: r²SCAN) used 26 vCPU-hours.", "Of these, the runs added for the analysis of the Fermi level (methods run: r²SCAN) used 30 vCPU-hours.", "A calculation may also rest on runs that weren't added for it."]}}